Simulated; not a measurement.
{"formula": "Ho4Sb3", "space_group": "I-43d", "property": "Bader charges", "method": {"name": "r²SCAN+rVV10, with Bader's analysis of the density", "program": "our DFT code", "known_error": "In our tests on ten compounds of lanthanides with 4f in the core, our DFT code's charge on the lanthanide was 0.03 to 0.08 e higher than VASP's, and no other element's differed by more."}, "notes": ["A Bader charge is not an oxidation state: in a salt it's usually smaller, and in an alloy it also counts how the atoms share the space.", "Our own script averages the atoms' charges, and gives any maximum of the density on a bond between two like atoms of a non-metal or metalloid to those atoms.", "Electrons between the atoms, as in an electride, count as an atom's unless the density has a maximum there.", "The values leave out spin–orbit coupling.", "The remaining notes are on the crystal's structure and ground state.", "Ho is calculated as trivalent, with its 4f electrons held in the core, so their moment and levels are left out. Its PAW file is pslibrary's, regenerated with an added f projector that was set by agreement with VASP.", "The ground state's values with spin–orbit coupling are our DFT code's without it, plus the changes that VASP finds in r²SCAN, since our DFT code can't add it with our PAW files that hold 4f electrons in the core."], "structure": {"cell": {"a": 9.072}, "sites": [["Ho", "16c", 0.0723, 0.0723, 0.0723], ["Sb", "12a", 0.375, 0, 0.25]], "relaxed_in": "r²SCAN+rVV10", "starting_structure": "a measured one from the Crystallography Open Database"}, "values": {"mean_charges_e": {"Ho": 1.39, "Sb": -1.86}, "mean_basin_volumes_Å3": {"Ho": 18.6, "Sb": 37.5}}, "ground_state": {"method": "r²SCAN+rVV10", "program": "our DFT code", "energy_above_hull_meV_per_atom": 40, "magnetic_order_without_4f_moments": "none"}, "run_times": {"this_property": ["Our DFT code, r²SCAN+rVV10 single point with Bader charges (14 atoms, 7×7×7 k-mesh): 54 s on 4 vCPUs (AMD EPYC)."]}}